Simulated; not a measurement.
{"formula": "Na2CeAcSe4", "space_group": "P2/m", "property": "Bader charges", "method": {"name": "r²SCAN+rVV10, with Bader's analysis of the density", "program": "our DFT code", "known_error": "In our tests on over 100 crystals, our DFT code's and VASP's mean charges of an element differed by 0.01 e in the median, and by about 0.3 e at most, in perchlorates, where our DFT code's match a calculation with all the electrons."}, "notes": ["A Bader charge is not an oxidation state: in a salt it's usually smaller, and in an alloy it also counts how the atoms share the space.", "Our own script averages the atoms' charges, and gives any maximum of the density on a bond between two like atoms of a non-metal or metalloid to those atoms.", "The values leave out spin–orbit coupling.", "The remaining notes are on the crystal's structure and ground state.", "r²SCAN leaves the 4f electron of trivalent Ce at the Fermi level, which can make an insulator a metal. A partly filled 4f shell has several states in r²SCAN, and a calculation can end in one that is up to 0.1 eV per atom above the lowest.", "r²SCAN+rVV10 can choose the wrong magnetic order, or give one to a crystal that really has none."], "caution": "The crystal's structure or ground state is in some doubt; see the notes after the results.", "values": {"mean_charges_e": {"Na": 0.86, "Ce": 1.81, "Ac": 1.98, "Se": -1.38}, "mean_basin_volumes_Å3": {"Na": 10.0, "Ce": 21.5, "Ac": 25.3, "Se": 40.7}}, "structure": {"cell": {"a": 7.319, "b": 4.393, "c": 7.618, "beta": 110.34}, "sites": [["Na", "1a", 0, 0, 0], ["Na", "1f", 0, 0.5, 0.5], ["Ce", "1e", 0.5, 0.5, 0], ["Ac", "1g", 0.5, 0, 0.5], ["Se", "2m", 0.258, 0, 0.7611], ["Se", "2n", 0.253, 0.5, 0.2414]], "relaxed_in": "r²SCAN+rVV10", "starting_structure": "a calculated one from the Alexandria database"}, "ground_state": {"method": "r²SCAN+rVV10", "program": "our DFT code", "energy_above_hull_meV_per_atom": 6, "magnetic_order": "antiferromagnetic", "kind_of_order_is_decided_in_this_method": false}, "notes_on_the_results": {"notes": ["The remaining notes are on the crystal's structure and ground state.", "The magnetic order is undecided, since the lowest states are too close to rank with confidence.", "The gap depends on the order: in r²SCAN+rVV10 and on the same k-points, another state, with a net moment of 1.0 μB per formula unit, has a gap that is 0.09 eV narrower.", "Beside the open 4f shell of trivalent Ce, the gap in r²SCAN+rVV10 usually opens at the 4f levels, and one of this size was typically a third of HSE06's in our tests."]}, "run_times": {"this_property": ["Our DFT code, r²SCAN+rVV10 single point with Bader charges (16 atoms, 90 k-points, spin-polarised): 1.7 min on 16 vCPUs (Intel Xeon)."]}}